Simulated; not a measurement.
{"formula": "Cs3Sb2Br9", "space_group": "P-3m1", "property": "the gap in a hybrid whose exact exchange follows the crystal's screening at every distance", "method": {"name": "a range-separated dielectric-dependent hybrid, starting from the crystal as relaxed in r²SCAN+rVV10", "program": "dft", "run_in": "DD-RSH-CAM with spin–orbit coupling", "in_general": "DD-RSH-CAM (Chen et al., 2018, Phys. Rev. Materials 2, 073803) has full exact exchange at short range, and at long range a share 1/ε∞, by r²SCAN. Elements beyond Ni bring spin–orbit coupling, except beside some lanthanides. Zero-point motion is omitted. On 37 semiconductors without O or Cu, at measured cells, its mean error was 0.16 eV, and plain HSE06's 0.22. Many oxides' gaps are 0.5 to 1 eV too wide. The DFT code gives the permittivity, the screening and the levels. Our own scripts fit the range, and find the band edges, taking levels between the k-mesh's points from a like hybrid of shorter range."}, "values": {"band_gap_by_DD-RSH-CAM_in_eV": 2.97, "excess_of_the_least_direct_gap_over_the_band_gap_by_DD-RSH-CAM_in_eV": 0.04, "electronic_permittivity_by_r²SCAN": 4.27, "inverse_range_of_the_screening_in_Å⁻¹": 1.13}, "structure": {"cell": {"a": 7.829, "c": 9.668}, "sites": [["Cs", "1a", 0, 0, 0], ["Cs", "2d", "1/3", "2/3", 0.3305], ["Sb", "2d", "1/3", "2/3", 0.8087], ["Br", "3e", 0.5, 0, 0], ["Br", "6i", 0.1676, 0.8324, 0.6602]], "relaxed_in": "r²SCAN+rVV10", "starting_structure": "a measured one from the Crystallography Open Database"}, "notes_on_the_results": {"notes": ["The DFT code calculated the crystal as relaxed in r²SCAN+rVV10, with no atom moved, and made its orbitals self-consistent in the dielectric-dependent hybrid DD-RSH-CAM. Here its share of exact exchange falls from 100% at short range to 23.4% at long range, and the rest is PBE's. The share is half way down when two electrons are 0.42 Å apart.", "The share at long range is the inverse of the electronic permittivity, which by perturbation theory in r²SCAN is 4.27, the mean of the principal values 4.22, 4.29 and 4.29.", "The inverse range, μ = 1.13 Å⁻¹, is fitted to the screening, as calculated at 1142 wavevectors in the random-phase approximation on r²SCAN's bands.", "Band gap in DD-RSH-CAM, with spin–orbit coupling: 2.97 eV, indirect, from Γ to A. The least direct gap is 3.01 eV, at Γ. Without the coupling the band gap is 3.12 eV, and direct. The change that the coupling makes was found on a coarser k-mesh."]}, "run_times": {"this_calculation": ["r²SCAN DFPT permittivity and Born charges with their ground state (14 atoms, 36 k-points, 36-point k-mesh for the density and further k-points of its own for the field's response): 20 s on 16 vCPUs (AMD EPYC).", "RPA@r²SCAN dielectric matrix at one q-point with its ground state (14 atoms, 1 k-point, 2,141 empty bands, 100 eV screening cutoff): 57 s on 16 vCPUs (Intel Xeon).", "DD-RSH-CAM single point, 2 runs (14 atoms): 20 s (9 k-points) and 37 s (18 k-points) on 16 vCPUs (AMD EPYC).", "DD-RSH-CAM's screened stand-in single point with band energies, 2 runs (14 atoms): 44 s (9 k-points, bands at 3 k-points) and 77 s (18 k-points, bands at 2 k-points) on 16 vCPUs.", "r²SCAN+SOC single point with band energies (14 atoms, 18 k-points, with a search for the band edges over many further k-points): 10 s on 16 vCPUs (AMD EPYC).", "DD-RSH-CAM+SOC single point (14 atoms, 9 k-points): 3.3 min on 16 vCPUs (Intel Xeon).", "DD-RSH-CAM's screened stand-in+SOC single point with band energies (14 atoms, 9 k-points, bands at 1 k-point): 4.5 min on 32 vCPUs (AMD EPYC).", "Together these used 4.5 vCPU-hours."]}}